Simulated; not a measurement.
{"formula": "La2YRh4Ga3", "space_group": "P-4m2", "property": "optical response and colour of a metal", "method": {"name": "r²SCAN", "program": "dft", "known_error": "In our tests on 21 metals, its reflectance near 633 nm missed the measured one by 4 percentage points in the median, but by 19 to 28 in copper, TiN and AuAl₂, and in an earlier test by 38 in VN."}, "notes": ["The spectrum is that of independent particles, without local fields or spin–orbit coupling. The free electrons' damping isn't calculated, but taken as 0.1 eV. The transitions between bands are smeared by 0.1 eV, and their lifetimes, which would smooth peaks and dips, are left out.", "A reflectance is a flat surface's at normal incidence, and the colour is that of its mirror reflection in daylight. They and ε are means over polarisations. The film is free-standing and has that mean ε, and the sunlight is AM1.5G. The sphere is far smaller than the wavelength, and a value for a range is a mean over photon energy. The dip is the lowest clear local minimum from 390 to 750 nm, and its place is only rough.", "r²SCAN misplaces the f levels of La, so the transitions from or to them are unreliable.", "The lowest plasmon is taken as the first energy at which ε₁ rises through zero with an ε₂ under 2, or under 5 if that zero is sharp. The strongest peak of energy loss can lie far higher. Over 8 eV ε₁ often grazes zero, so the plasmon can be many eV wide, and another zero could have counted. Its energy hasn't been tested against measurement."], "structure": {"cell": {"a": 4.302, "c": 10.903}, "sites": [["La", "2g", 0, 0.5, 0.2771], ["Y", "1a", 0, 0, 0], ["Rh", "1c", 0.5, 0.5, 0.5], ["Rh", "1d", 0, 0, 0.5], ["Rh", "2g", 0, 0.5, 0.8464], ["Ga", "1b", 0.5, 0.5, 0], ["Ga", "2g", 0, 0.5, 0.6134]], "relaxed_in": "r²SCAN", "starting_structure": "a calculated one from the Alexandria database"}, "values": {"unscreened_plasma_energy_of_free_electrons_eV": 2.98, "least_unscreened_plasma_energy_over_polarisations_eV": 2.83, "polarisation_of_plasmon_and_onset": "along c", "lowest_plasmon_eV": 13.18, "interband_onset_eV": null, "reflectance_percent": {"450 nm": 50, "550 nm": 53, "633 nm": 50, "650 nm": 48}, "permittivity_at_633_nm": {"ε1": 6.1, "ε2": 20}, "dip_in_reflectance": {"wavelength_nm": 670, "reflectance_percent": 48}, "interband_ε2": {"0.5 eV": 62, "0.75 eV": 25, "1 eV": 28, "1.25 eV": 27, "1.5 eV": 24, "2 eV": 21, "3 eV": 17, "5 eV": 6.4}, "colour_CIELAB": {"L*": 77, "a*": -2, "b*": 2, "C*": 2}, "sunlight_absorbed_by_an_opaque_piece_percent": 45, "daylight_through_a_10_nm_film_percent": 22, "width_of_hyperbolic_range_eV": 0.0, "absorption_of_a_small_sphere_in_water_um2_per_um3": {"400 to 700 nm": 14, "700 to 1350 nm": 5.5}, "mean_interband_ε2_from_800_to_2500_nm": 29}, "ground_state": {"method": "r²SCAN", "program": "dft", "energy_above_hull_meV_per_atom": 41, "magnetic_order": "none"}, "notes_on_the_results": {"notes": ["The free electrons' plasma energy is 2.98 eV (2.8 across c and 3.3 along c). The plasmon is given for light polarised along c, where the crystal conducts best. That polarisation's ε₁ first rises through zero at 1.09 eV, but with an ε₂ of 26 that is too damped to count as a plasmon. The lowest zero that is sharp, or has little loss, is the plasmon at 13.18 eV.", "For light polarised along c, the ε₂ of the transitions between bands is already over 1 at 0.3 eV, the lowest energy that is looked at, so no onset is given. A clear window, in which it stays under 1 just above the plasmon, is looked for only where the plasmon lies under 5 eV.", "At 633 nm, depending on the polarisation, it reflects 52% across c and 46% along c, a contrast of 6 points.", "The absorption of a small sphere of it in water has no strong, clear peak between 0.5 and 5 eV, but rises to 79 μm² per μm³ by 5 eV. The sphere's plasmon needs ε₁ near −3.5 and a small ε₂.", "From 6.41 eV to 6.99 eV, ε₁ is negative for one polarisation and positive for another, and that is the widest of several such stretches. But to count as hyperbolic it has to be larger in size than ε₂ in both, and no such range is 0.05 eV wide. Within that stretch it comes nearest at 6.72 eV, where ε is 0.59 + 4.7i across c and −2.1 + 3.9i along c."]}, "run_times": {"this_property": ["r²SCAN single point with independent-particle optics (10 atoms, 294 k-points, 147-point k-mesh for the optics, 181 bands, k·p interpolation between the k-points): 97 s on 4 vCPUs (AMD EPYC)."]}}